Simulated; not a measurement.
{"formula": "Ba2B2O5", "space_group": "P-1", "property": "lattice thermal conductivity", "of": {"temperature_K": 300}, "method": {"name": "the phonons' Boltzmann equation with three-phonon, four-phonon and isotope scattering, and wave-like tunnelling between branches, on forces from r²SCAN", "program": "The DFT code, phono3py 4.13 and FourPhonon 1.3, with our own scripts for the force constants", "known_error": "In our test of r²SCAN near 300 K on 7 crystals with such strongly damped phonons, it was typically a factor of 1.4 from the measured value, and mostly too low."}, "notes": ["The crystal is taken as perfectly ordered, and any mixing of its elements on one kind of site, as in a solid solution, would usually lower the conductivity, and greatly if their masses differ widely.", "The conductivity is a mean over directions, for the perfect lattice as it is at 0 K, whether or not that survives to this temperature.", "The force constants were fitted to the forces in 142 randomly displaced supercells, with Born charges found by perturbation theory with r²SCAN.", "The strongest bonds set the cubic forces' share, which says little of a loosely held atom.", "The carriers' medians are weighted by the heat that each mode carries, and that of the free path needn't be the product of the other two. These medians follow whichever modes still carry the heat, so more scattering can raise them.", "Branches are counted from the lowest at each wavevector.", "The phonons' mesh has 385 wavevectors, and a listed mode's share of the heat is that of all its equivalent wavevectors together. The modes nearest Γ also stand for the longer waves that the mesh misses, so their shares, and those of the lowest frequencies, depend on the mesh. The four-phonon rates are sampled at random, so the lifetime and share of a mode that is scattered mostly that way can be far off.", "Tunnelling between branches is in the conductivity, and is left out of the shares of the heat and of the medians.", "An element's sites are numbered in the order in which the structure lists them.", "Wavevectors q are in the reciprocal axes of the conventional cell.", "The remaining notes are on the crystal's structure and ground state.", "The gap in r²SCAN is typically 20 to 30% too narrow, by our tests."], "caution": "Some of these results are doubtful; see the notes after them.", "structure": {"cell": {"a": 4.341, "b": 6.446, "c": 10.413, "alpha": 77.23, "beta": 88.77, "gamma": 86.83}, "sites": [["Ba", "2i", 0.2163, 0.1831, 0.0754], ["Ba", "2i", 0.2611, 0.7221, 0.5905], ["B", "2i", 0.3088, 0.6259, 0.2064], ["B", "2i", 0.3343, 0.1422, 0.6822], ["O", "2i", 0.1973, 0.4285, 0.2444], ["O", "2i", 0.2271, 0.1572, 0.5583], ["O", "2i", 0.285, 0.9764, 0.7841], ["O", "2i", 0.2873, 0.7509, 0.0836], ["O", "2i", 0.4715, 0.6894, 0.3088]], "relaxed_in": "r²SCAN", "starting_structure": "a calculated one from the Materials Project"}, "values": {"conductivity_W_per_m_K": 1.4, "conductivity_by_axis_W_per_m_K": {"a": 1.8, "b": 1.1, "c": 1.3}, "principal_conductivities_W_per_m_K": [0.97, 1.4, 1.9], "isotopically_pure_conductivity_W_per_m_K": 1.4, "conductivity_in_100_nm_grains_W_per_m_K": 1.2, "conductivity_by_axis_within_one_100_nm_grain_W_per_m_K": {"a": 1.4, "b": 0.96, "c": 1.1}, "frequency_below_which_heat_is_carried_in_100_nm_grains_cm-1": {"50%": 42, "90%": 149}, "percent_of_heat_by_the_lowest_three_branches_in_100_nm_grains": 65, "lattice_thermal_diffusivity_mm2_per_s": 0.8, "isochoric_heat_capacity_MJ_per_m3_K": 1.78, "heat_carriers": {"median_free_path_nm": 13, "median_speed_km_per_s": 2.4, "median_lifetime_ps": 5.9, "percent_of_heat_capacity_that_carries_half_the_heat": 0.62}, "frequency_below_which_heat_is_carried_cm-1": {"50%": 34, "90%": 112}, "percent_of_heat_by_frequency_cm-1": {"0 to 25": 27, "25 to 50": 40, "50 to 75": 14, "75 to 100": 7, "100 to 125": 4, "125 to 150": 1, "150 to 175": 1, "175 to 200": 1, "200 to 225": 1, "over 225": 5}, "percent_of_heat_by_branch": {"1": 22, "2": 30, "3": 21, "4": 5, "5": 3, "6": 2, "7 to 54": 17}, "modes_that_carry_the_most_heat": [{"branch": 2, "at": "q = (1/11, 0, 0)", "equivalent_wavevectors": 2, "frequency_cm-1": 19, "speed_km_per_s": 3.0, "lifetime_ps": 38, "percent_of_heat": 4.2}, {"branch": 3, "at": "q = (1/11, 0, 0)", "equivalent_wavevectors": 2, "frequency_cm-1": 33, "speed_km_per_s": 4.8, "lifetime_ps": 14, "percent_of_heat": 4.0}, {"branch": 3, "at": "q = (0, 0, 1/5)", "equivalent_wavevectors": 2, "frequency_cm-1": 32, "speed_km_per_s": 5.0, "lifetime_ps": 14, "percent_of_heat": 3.9}, {"branch": 3, "at": "q = (0, 1/7, 0)", "equivalent_wavevectors": 2, "frequency_cm-1": 32, "speed_km_per_s": 4.6, "lifetime_ps": 13, "percent_of_heat": 3.9}, {"branch": 2, "at": "q = (0, 1/7, 0)", "equivalent_wavevectors": 2, "frequency_cm-1": 22, "speed_km_per_s": 3.0, "lifetime_ps": 24, "percent_of_heat": 2.9}, {"branch": 1, "at": "q = (1/11, 0, 0)", "equivalent_wavevectors": 2, "frequency_cm-1": 16, "speed_km_per_s": 2.5, "lifetime_ps": 32, "percent_of_heat": 2.5}, {"branch": 2, "at": "q = (1/11, 0, −1/5)", "equivalent_wavevectors": 2, "frequency_cm-1": 21, "speed_km_per_s": 2.4, "lifetime_ps": 41, "percent_of_heat": 2.4}, {"branch": 2, "at": "q = (0, 1/7, 1/5)", "equivalent_wavevectors": 2, "frequency_cm-1": 19, "speed_km_per_s": 2.9, "lifetime_ps": 20, "percent_of_heat": 2.2}], "heat_capacity_weighted_anharmonic_linewidth_percent_of_frequency": 5.9, "cubic_forces_at_classical_thermal_displacements_percent_of_harmonic": 14, "four_phonon_percent_of_heat_carrying_phonons_scattering": 21, "tunnelling_percent_of_conductivity": 22}, "ground_state": {"method": "r²SCAN", "program": "dft", "energy_above_hull_meV_per_atom": 9, "magnetic_order": "none"}, "notes_on_the_results": {"notes": ["The direction of the lowest principal value lies 30° from b.", "The conductivity would be 23% higher without four-phonon scattering, and unchanged in the relaxation-time approximation.", "Our own correction for the longest sound waves, which phono3py's mesh samples poorly, gives 14% of the conductivity.", "The grains' walls are taken to scatter every phonon. The conductivity in grains includes 0.32 W/(m K) of tunnelling, which was calculated again with the walls' scattering added to the modes' widths. The values by axis within one grain include tunnelling.", "Tunnelling isn't calculated again for the mean values without four-phonon scattering and with one isotope of each element, but is held at 0.32 W/(m K).", "By the fitted force constants, the lowest optical mode at Γ is 60 cm⁻¹, with 58% of its kinetic energy on Ba (31% on Ba1 and 27% on Ba2) and 35% on O (13% on O3); and the lowest mode of the waves that double the cell, at q = (0, 1/2, 1/2), is 24 cm⁻¹, with 70% of its kinetic energy on Ba (42% on Ba2 and 27% on Ba1) and 27% on O. Under 40 cm⁻¹ the fit can be off by tens of cm⁻¹, and can hide a weak instability. A mode can be low because its atoms are heavy, so these shares needn't show which atom is held most loosely.", "At 300 K its phonons are strongly damped. Heat then also shifts their frequencies, which is left out, and can change the value by a third or more.", "A separate calculation of its harmonic spectrum, by frozen waves, found no imaginary mode at its own wavevectors."]}, "run_times": {"this_property": ["Drawing of randomly displaced supercells: 3 s on 4 vCPUs (AMD EPYC).", "r²SCAN single point, 132 runs: from 6 s (90 atoms, 2 k-points) to 21 s (90 atoms, 6 k-points) on 16 vCPUs, summing to 23 min.", "r²SCAN single point, 14 runs: from 12 s (54 atoms, 3 k-points) to 18 s (72 atoms, 3 k-points) on 4 vCPUs (AMD EPYC), summing to 3.4 min.", "r²SCAN DFPT permittivity and Born charges with their ground state (18 atoms, 36 k-points, further k-points of its own for the field's response): 13 s on 16 vCPUs (AMD EPYC).", "phono3py and FourPhonon, phonon Boltzmann transport with three-phonon scattering and randomly sampled four-phonon processes, after a fit of force constants to given forces (18 atoms, 385 three-phonon q-points): 13 min on 16 vCPUs (AMD EPYC).", "Together these used 9.7 vCPU-hours."]}}